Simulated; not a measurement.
{"property": "core-level binding energies and their shifts (XPS)", "surface": "bare W(110)", "species": "Ta(NMe2)5 (pentakis(dimethylamido)tantalum), adsorbed whole. Its Ta is bonded to 3 W of the surface; 3 of its N are each bonded to 1 W of the surface; 2 of its H are each bonded to 1 W of the surface; 1 of its C is bonded to 1 W of the surface.", "structure_from": "r²SCAN+rVV10 in our DFT code relaxed it, after a search with a learned potential. It's the lowest structure found in which the adsorbate stays whole, but the search also met a lower product of a reaction. In that functional it lies at -2.65 eV from the clean slab and the free adsorbate.", "series": ["Core levels after adsorption of compounds of Ta on bare W(110), changing the ligands", "Core levels after adsorption of Ta(NMe2)5 on the close-packed faces of bare metals, changing the metal", "Core levels after adsorption of Ta(NMe2)5 on the metals, nitrides and oxides that meet in selective deposition, changing the surface"], "slab": "The slab was cut from the bulk crystal, with 4 atomic layers. The lowest 2 are held at the bulk's places. Here its cell has 64 W, Ta, 10 C, 5 N and 30 H in all, on 1.13 nm², which makes 0.88 of the added species per nm².", "definition": "A binding energy is the energy that takes one electron out of that atom's core shell, with the other electrons relaxed and the nuclei held, as in the main line of an X-ray photoelectron spectrum (XPS). It counts from the Fermi level. For a shift from a gas, the clean face's work function is added. A shift is this line less the other, so that a positive one is a higher binding energy. Its initial-state part is the change in the depth of the shell's Kohn–Sham level without a hole, and its final-state part is the rest, which is negative where the hole is better screened. Satellites, multiplets and vibrations are left out.", "method": "Plane-wave PAW DFT in VASP 6.6.1, in r²SCAN, RPBE and PBEsol, all on that one structure, with a cutoff of 450 eV, real-space projectors, Gaussian smearing of 0.15 eV, a Γ-centred 3×3 mesh, and the Coulomb kernel cut off across the vacuum. The PAW files are W_sv_GW, Ta_pv, C, N_GW and H. Each energy is the difference of two self-consistent total energies, with and without the hole (ΔSCF). The hole is spherical and has no spin, and the rest of the core is frozen. The runs have no spin. The electron goes to the Fermi level. Our own classical correction, for a charge and its mirror image with the calculated dipole, takes out the repulsion of the hole's periodic images. Charges are Bader's, from critic2, and count the hole's own. They're only a rough guide to a shift, since a hole makes its atom's basin swell, and the border between two atoms of one element moves easily. So a species' gain of Bader electrons overstates what the hole draws from the slab, most of all where its atom is bonded to the surface. A bond here is a distance within about 0.4 Å of the sum of two covalent radii.", "scale": "The calculation gives only differences, so each functional is made to match one measured line of each element, which no shift depends on: Ta 4f7/2 at 21.6 eV from the Fermi level in tantalum (as given by the X-Ray Data Booklet); N 1s at 405.52 eV in NH3 gas (as given by Jana and Herbert, 2023); C 1s at 290.84 eV in CH4 gas (as given by Wang and Chong, 2025); W 4f7/2 at 31.4 eV from the Fermi level in tungsten (as given by the X-Ray Data Booklet).", "known_errors": "Our lab check was on faces of metals, clean and with atoms or small molecules. r²SCAN missed 19 measured shifts of the substrate's own top atoms by 0.07 eV on average, or 20% of their mean size (RPBE by 0.06 eV and PBEsol by 0.06 eV), and by 0.1 at most, and had the right sign in 15 of the 15 of 0.2 eV or more. It missed 34 binding energies by 0.20 eV on average, or 0.05% (RPBE by 0.26 eV and PBEsol by 0.27 eV), and by 0.7 at most. In a change of those from one species or surface to another it missed by 0.29 eV, or 23% of the changes' mean size. That met our own marks. It had no case like this one, with such a species on this sort of substrate, so these values' errors may be larger. A transition metal's own line in a compound is less sure: r²SCAN missed 6 measured shifts of Ti, Cr, Fe and Co between gases by 0.45 eV on average, or 18% (HSE06 by 0.30 eV). The scale of Ta is set in a metallic crystal, and carries over to other materials less well. On such scales r²SCAN's binding energies of gases were off from measurements by -0.1 to +0.1 eV for Sn, -1.2 to -0.3 eV for Ti, -1.1 to -0.3 eV for Cr, +0.3 to +0.4 eV for Fe and +0.2 to +0.9 eV for Co (at most 0.3%), and no other element was tested. A distance between such a line and another element's has that error too, and shifts between like compounds should be surer. On the molecules by which we chose the PAW files, r²SCAN's shifts differed on average from those of all-electron PySCF, whose whole core relaxes, by 0.19 eV for Ta (6%; 3 molecules; 0.07 eV in the final-state part alone), 0.04 eV for N (1%; 8 molecules; 0.02 eV in the final-state part alone), 0.05 eV for C (1%; 10 molecules; 0.03 eV in the final-state part alone) and 0.07 eV for W (1%; 4 molecules; 0.03 eV in the final-state part alone). In tests on Al, Cu or Ru, a line moved by 0.02 eV on average and 0.07 at most with the holes twice as far apart, at the same coverage (6 holes, in PBEsol); by 0.01 eV on average and 0.02 at most with a finer k-mesh (6 holes, in PBEsol); by 0.04 eV on average and 0.14 at most with a cutoff of 600 eV and exact projectors (6 holes, in r²SCAN). At the top of a tall species the holes' distance moved one by 0.11 eV. No thicker slab of a metal was tested. No shift of a surface species from a free molecule was checked against measurements, and such a one also has the error of the face's vacuum level. The lines are for this coverage, and include the field of the species in the other cells. In three PBEsol tests outside metals, a quarter of the coverage moved a line by 0.14 to 0.37 eV, or 14 to 27% of the species' change to the vacuum level. A line also depends on its structure: bonds 0.02 Å shorter moved one molecule's Hf 4f by 0.22 eV.", "doubts_on_the_structure": ["It counts as whole, but has 1 Ta–N bond stretched by over 18%, and so has gone part of the way to a reaction."], "not_calculated": "The lines of 1 further sort of atom in or beside the species.", "substrate": {"about": "Its own lines are of a hole in a supercell of 64 atoms of the bulk crystal, at the slab's calculated lattice. The scales' crystals have lattices of their own, so even a pure metal's line can differ a little from the one that sets its scale.", "binding_energy_eV": {"W 4f7/2": {"r²SCAN": 31.39, "RPBE": 31.39, "PBEsol": 31.39}}, "clean_face's_work_function_eV": {"r²SCAN": 4.92, "RPBE": 4.68, "PBEsol": 4.92}, "work_function_with_the_species_in_r²SCAN_eV": 3.07}, "lines": [{"line": "Ta 4f7/2", "atom": "Ta1", "which_is": "Ta in Ta(NMe2)5, bonded to 5 N, and to 3 W of the surface", "atoms_like_it_with_itself": 1, "bond_lengths_ang": {"N": [2.05, 2.07, 2.17, 2.24, 2.54], "surface W": [2.93, 3.12, 3.51]}, "height_over_the_clean_face's_outermost_heavy_atom_ang": 2.6, "binding_energy_eV": {"r²SCAN": 23.9, "RPBE": 23.68, "PBEsol": 23.61}, "shifts": [{"from": "free Ta(NMe2)5's Ta bonded to 5 N", "eV": {"r²SCAN": -0.56, "RPBE": -0.64, "PBEsol": -0.37}, "initial-state_part_in_r²SCAN_eV": 2.12, "final-state_part_in_r²SCAN_eV": -2.68}], "in_r²SCAN": {"bader_charge_without_and_with_the_hole_e": [2.11, 1.58], "species'_gain_of_bader_electrons_with_the_hole": 1.22, "correction_for_the_hole's_images_already_included_eV": 0.0}}, {"line": "N 1s", "atom": "N2", "which_is": "N in Ta(NMe2)5, bonded to 2 C and Ta, and to W of the surface", "atoms_like_it_with_itself": 3, "bond_lengths_ang": {"C": [1.46, 1.46], "Ta": [2.17], "surface W": [2.3]}, "height_over_the_clean_face's_outermost_heavy_atom_ang": 2.4, "binding_energy_eV": {"r²SCAN": 398.54, "RPBE": 398.55, "PBEsol": 398.7}, "shifts": [{"from": "free Ta(NMe2)5's N bonded to 2 C and Ta (the mean of 5 such atoms, at 402.88 eV in r²SCAN, which lie from 402.74 to 403.32)", "eV": {"r²SCAN": 0.57, "RPBE": 0.41, "PBEsol": 0.56}, "initial-state_part_in_r²SCAN_eV": 2.67, "final-state_part_in_r²SCAN_eV": -2.1}], "in_r²SCAN": {"bader_charge_without_and_with_the_hole_e": [-1.27, -1.21], "species'_gain_of_bader_electrons_with_the_hole": 0.67, "range_of_the_like_atoms'_initial-state_shifts_from_this_one_eV": [-0.02, 0.06], "correction_for_the_hole's_images_already_included_eV": 0.0}}, {"line": "C 1s", "atom": "C3", "which_is": "C in Ta(NMe2)5, bonded to 3 H and N, and to W of the surface", "atoms_like_it_with_itself": 1, "bond_lengths_ang": {"H": [1.1, 1.11, 1.12], "N": [1.46], "surface W": [2.63]}, "height_over_the_clean_face's_outermost_heavy_atom_ang": 2.5, "binding_energy_eV": {"r²SCAN": 285.28, "RPBE": 285.27, "PBEsol": 285.29}, "shifts": [{"from": "free Ta(NMe2)5's C bonded to 3 H and N", "eV": {"RPBE": -0.63, "PBEsol": -0.44}, "initial-state_part_in_r²SCAN_eV": 2.27, "final-state_part_in_r²SCAN_eV": -2.74}], "in_r²SCAN": {"bader_charge_without_and_with_the_hole_e": [0.23, -0.84], "species'_gain_of_bader_electrons_with_the_hole": 0.64, "correction_for_the_hole's_images_already_included_eV": -0.01}}, {"line": "N 1s", "atom": "N4", "which_is": "N in Ta(NMe2)5, bonded to 2 C and Ta", "atoms_like_it_with_itself": 2, "bond_lengths_ang": {"C": [1.45, 1.45], "Ta": [2.05]}, "height_over_the_clean_face's_outermost_heavy_atom_ang": 4.5, "doubt": "With a hole in every cell the work function is under 2 eV, so the species probably draws too many electrons. In one such test, putting the holes twice as far apart cut those by 30%, and the line by 0.11 eV. The hole draws much of an electron from the slab, although it lies over 4 Å above the surface. That state may be weak in a spectrum, whose main line would then lie higher.", "binding_energy_eV": {"r²SCAN": 398.02, "RPBE": 398.02, "PBEsol": 398.2}, "shifts": [{"from": "free Ta(NMe2)5's N bonded to 2 C and Ta (the mean of 5 such atoms, at 402.88 eV in r²SCAN, which lie from 402.74 to 403.32)", "eV": {"r²SCAN": 0.05, "RPBE": -0.12, "PBEsol": 0.06}, "initial-state_part_in_r²SCAN_eV": 1.82, "final-state_part_in_r²SCAN_eV": -1.77}], "in_r²SCAN": {"bader_charge_without_and_with_the_hole_e": [-1.24, -1.18], "species'_gain_of_bader_electrons_with_the_hole": 0.87, "range_of_the_like_atoms'_initial-state_shifts_from_this_one_eV": [0.0, 0.13], "correction_for_the_hole's_images_already_included_eV": -0.06}}, {"line": "C 1s", "atom": "C5", "which_is": "C in Ta(NMe2)5, bonded to 3 H and N", "atoms_like_it_with_itself": 9, "bond_lengths_ang": {"H": [1.09, 1.1, 1.11], "N": [1.46]}, "height_over_the_clean_face's_outermost_heavy_atom_ang": 2.8, "binding_energy_eV": {"r²SCAN": 285.22, "RPBE": 285.16, "PBEsol": 285.15}, "shifts": [{"from": "free Ta(NMe2)5's C bonded to 3 H and N", "eV": {"r²SCAN": -0.53, "RPBE": -0.74, "PBEsol": -0.58}, "initial-state_part_in_r²SCAN_eV": 1.88, "final-state_part_in_r²SCAN_eV": -2.41}], "in_r²SCAN": {"bader_charge_without_and_with_the_hole_e": [0.25, -0.82], "species'_gain_of_bader_electrons_with_the_hole": 0.63, "range_of_the_like_atoms'_initial-state_shifts_from_this_one_eV": [-0.09, 0.49], "correction_for_the_hole's_images_already_included_eV": 0.0}}, {"line": "W 4f7/2", "atom": "W6", "which_is": "surface W bonded to 10 W, and to N and Ta of the species", "atoms_like_it_with_itself": 2, "bond_lengths_ang": {"W": "2.71 to 3.26", "species N": [2.26], "species Ta": [2.93]}, "height_over_the_clean_face's_outermost_heavy_atom_ang": 0.2, "binding_energy_eV": {"r²SCAN": 31.27, "RPBE": 31.28, "PBEsol": 31.28}, "shifts": [{"from": "the substrate's own line", "eV": {"r²SCAN": -0.12, "RPBE": -0.11, "PBEsol": -0.11}, "initial-state_part_in_r²SCAN_eV": -0.02, "final-state_part_in_r²SCAN_eV": -0.1}], "in_r²SCAN": {"bader_charge_without_and_with_the_hole_e": [0.15, -0.45], "range_of_the_like_atoms'_initial-state_shifts_from_this_one_eV": [0.0, 0.06], "correction_for_the_hole's_images_already_included_eV": 0.0}}, {"line": "W 4f7/2", "atom": "W7", "which_is": "surface W bonded to H and 10 W", "atoms_like_it_with_itself": 1, "bond_lengths_ang": {"H": [2.21], "W": "2.67 to 3.19"}, "height_over_the_clean_face's_outermost_heavy_atom_ang": 0.0, "binding_energy_eV": {"r²SCAN": 31.12, "RPBE": 31.13, "PBEsol": 31.14}, "shifts": [{"from": "the substrate's own line", "eV": {"r²SCAN": -0.27, "RPBE": -0.26, "PBEsol": -0.25}, "initial-state_part_in_r²SCAN_eV": -0.11, "final-state_part_in_r²SCAN_eV": -0.16}], "in_r²SCAN": {"bader_charge_without_and_with_the_hole_e": [0.02, -0.56], "correction_for_the_hole's_images_already_included_eV": 0.0}}, {"line": "W 4f7/2", "atom": "W8", "which_is": "surface W bonded to H and 10 W, and to Ta of the species", "atoms_like_it_with_itself": 1, "bond_lengths_ang": {"H": [2.07], "W": "2.70 to 3.19", "species Ta": [3.51]}, "height_over_the_clean_face's_outermost_heavy_atom_ang": 0.1, "binding_energy_eV": {"r²SCAN": 31.19, "RPBE": 31.21, "PBEsol": 31.23}, "shifts": [{"from": "the substrate's own line", "eV": {"r²SCAN": -0.2, "RPBE": -0.18, "PBEsol": -0.17}, "initial-state_part_in_r²SCAN_eV": -0.05, "final-state_part_in_r²SCAN_eV": -0.15}], "in_r²SCAN": {"bader_charge_without_and_with_the_hole_e": [0.0, -0.59], "correction_for_the_hole's_images_already_included_eV": 0.0}}, {"line": "W 4f7/2", "atom": "W9", "which_is": "surface W bonded to 10 W, and to C of the species", "atoms_like_it_with_itself": 1, "bond_lengths_ang": {"W": "2.68 to 3.19", "species C": [2.63]}, "height_over_the_clean_face's_outermost_heavy_atom_ang": 0.0, "binding_energy_eV": {"r²SCAN": 31.17, "RPBE": 31.18, "PBEsol": 31.19}, "shifts": [{"from": "the substrate's own line", "eV": {"r²SCAN": -0.22, "RPBE": -0.21, "PBEsol": -0.2}, "initial-state_part_in_r²SCAN_eV": -0.05, "final-state_part_in_r²SCAN_eV": -0.17}], "in_r²SCAN": {"bader_charge_without_and_with_the_hole_e": [0.05, -0.53], "correction_for_the_hole's_images_already_included_eV": 0.0}}], "agreement_of_the_functionals": {"shifts_whose_sign_they_agree_on": 8, "shifts_whose_sign_they_disagree_on": 0, "other_shifts_within_0.1_eV_of_zero_in_one_or_more": 1, "their_mean_span": "0.12 eV, or 37% of the shifts' mean size"}, "clean_face's_top_atoms'_binding_energies_in_r²SCAN_eV": ["W bonded to 10 W, 0.0 Å deep: 31.16", "W bonded to 14 W, 2.2 Å deep: 31.40"], "structure": {"about": "In Å, with z along the outward normal. The atoms with lines are numbered, and the rest of the species and the slab's nearest atoms follow.", "cell_ang": [[10.951, 0.0, 0.0], [-3.65, 10.325, 0.0], [0.0, 0.0, 23.0]], "atoms": ["Ta1 0.00 0.00 0.00", "N2 -1.06 -1.88 -0.21", "C3 -3.57 1.06 -0.11", "N4 -0.37 0.64 1.91", "C5 -0.46 -3.17 0.15", "W6 1.09 1.18 -2.44", "W7 3.86 1.16 -2.61", "W8 1.95 -1.39 -2.56", "W9 -4.40 1.15 -2.60", "C -2.43 -1.98 0.29", "H -1.07 -4.00 -0.25", "H 0.56 -3.26 -0.23", "H -0.43 -3.31 1.24", "H -2.99 -1.08 0.11", "H -2.43 -2.16 1.38", "H -2.97 -2.82 -0.18", "C -1.98 2.61 0.38", "N -2.15 1.32 -0.31", "H -2.55 3.41 -0.15", "H -0.95 2.92 0.45", "H -2.39 2.57 1.39", "H -3.87 0.97 0.95", "H -3.94 0.16 -0.62", "H -4.17 1.94 -0.48", "C 1.41 -1.70 2.21", "N 1.46 -1.19 0.84", "C 2.57 -1.84 0.21", "H 0.46 -1.46 2.69", "H 2.23 -1.29 2.82", "H 1.52 -2.79 2.22", "H 3.49 -1.80 0.82", "H 2.91 -1.33 -0.73", "H 2.41 -2.92 0.00", "C 1.36 3.00 0.07", "N 1.55 1.59 -0.27", "C 2.94 1.33 0.12", "H 0.46 3.44 -0.39", "H 2.22 3.61 -0.26", "H 1.25 3.16 1.15", "H 3.64 1.93 -0.54", "H 3.17 1.73 1.12", "H 3.20 0.29 0.10", "C 0.63 1.17 2.82", "C -1.60 0.45 2.65", "H 1.61 1.17 2.36", "H 0.37 2.19 3.13", "H 0.69 0.57 3.74", "H -1.47 -0.32 3.43", "H -1.92 1.37 3.16", "H -2.41 0.11 2.00", "W -1.61 1.14 -2.42", "W 0.17 3.78 -2.64", "W -0.80 -1.46 -2.46", "W -2.56 3.76 -2.63", "W 2.93 3.76 -2.67", "W 0.18 -4.04 -2.61", "W 4.72 -1.44 -2.66", "W -3.52 -1.48 -2.67", "W 4.75 2.43 -4.78", "W -3.45 2.42 -4.77", "W 2.88 -0.13 -4.76", "W -5.32 -0.14 -4.78", "W 1.06 -2.71 -4.76", "W -5.29 3.74 -2.64", "W 2.91 -4.00 -2.64", "W 2.00 2.44 -4.77", "W -6.24 6.28 -2.67", "W 0.16 -0.14 -4.76", "W -2.55 -0.15 -4.76", "W 3.80 -2.72 -4.79", "W -0.72 2.42 -4.76"]}, "run_times": ["the ground state of a slab in VASP, in PBEsol and then RPBE and then r²SCAN (110 atoms): 6,541 s on 16 vCPUs (AMD EPYC).", "a core hole of a slab in VASP, in PBEsol and then RPBE and then r²SCAN, 9 runs (110 atoms): 6,429 to 11,331 s each on 16 vCPUs (AMD EPYC, Intel Xeon)."]}